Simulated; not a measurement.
{"formula": "TiCl2", "space_group": "P-3m1", "property": "a calculation that gave no result", "of": "relaxed structure and ground state", "method": {"name": "r²SCAN-L", "program": "VASP 6.6.1", "in_general": "The crystal is relaxed with density functional theory in VASP, a plane-wave PAW code, using r²SCAN-L, a meta-GGA functional that takes the density's Laplacian in place of the orbitals' kinetic energy, with spin. DFT starts from a learned potential's guess (PET-MAD or PET-OMat) where that lies near the starting structure, and from the starting structure too where the guess goes far. A few collinear magnetic orders are tried wherever a moment survives, and the relaxation keeps the starting symmetry unless such an order lowers it. All this is at 0 K, for perfectly ordered crystals, without zero-point energy, spin–orbit coupling, a Hubbard U or long-range dispersion forces. VASP gives the energies, forces and stresses, and our own optimiser moves the atoms and the cell, with the stress corrected for the finite cutoff. With moments it converges badly in VASP at these settings. In our tests on 16 small magnets a tenth of its runs failed, and only four crystals had a result after four or more hours on 16 CPUs. Four elements that it doesn't take here converged in it to energies that seem too low by over 0.1 eV per atom, and a compound could do the same."}, "notes": ["Its times may leave out other runs that it had begun."], "structure": {"relaxed_in": null, "starting_structure": "a calculated one from the Materials Project", "before_relaxation": {"space_group": "P-3m1", "cell": {"a": 3.527, "c": 6.824}, "sites": [["Ti", "1a", 0, 0, 0], ["Cl", "2d", "1/3", "2/3", 0.2195]]}}, "notes_on_the_results": {"notes": ["The electrons did not reach self-consistency."]}, "run_times": {"this_calculation": ["VASP, r²SCAN-L single point, 2 runs (3 atoms, spin-polarised, light settings): 2.4 min (75 k-points) and 2.5 min (108 k-points) on 4 vCPUs (AMD EPYC).", "The learned potential PET-OMat, finite-difference Hessian to precondition DFT's relaxation, 2 runs (3 atoms): 5 to 11 s each on 4 vCPUs (AMD EPYC).", "VASP, r²SCAN-L relaxation, with its SCF unconverged, 2 runs (3 atoms, 405 k-points, spin-polarised): 50 to 73 min each on 16 vCPUs (AMD EPYC).", "VASP, r²SCAN-L relaxation, with its SCF unconverged, 2 runs (3 atoms, 144 k-points, spin-polarised): 21 to 39 min each on 4 vCPUs (AMD EPYC).", "VASP, check of an input that wasn't run, unfinished: 2 s on 16 vCPUs (AMD EPYC).", "VASP, check of an input that wasn't run, unfinished: 2 s on 4 vCPUs (Intel Xeon).", "Together these used 37 vCPU-hours."]}}